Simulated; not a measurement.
{"formula": "KMn(HCO2)3", "space_group": "C2/c", "property": "band gap", "method": {"name": "HSE06, without phonons or spin–orbit coupling", "program": "dft"}, "notes": ["Excitations within a partly filled d shell can absorb light far below this gap.", "Coordinates of k are in the reciprocal axes of the conventional cell.", "The remaining notes are on the crystal's structure and ground state.", "r²SCAN+U can choose the wrong magnetic order, or give one to a crystal that really has none."], "values": {"band_gap_eV": 5.1, "gap_type": "indirect", "valence_top_at": "zone-boundary point k = (0.5, 0.5, −0.5)", "conduction_bottom_at": "zone-boundary point k = (1, 0, 0)", "least_direct_gap_eV": 5.13, "least_direct_gap_at": "zone-boundary point k = (1, 0, −0.5)", "sizes_of_the_largest_moments_within_atomic_spheres_μB": {"Mn": 4.3}}, "structure": {"cell": {"a": 10.818, "b": 9.128, "c": 7.005, "beta": 93.98}, "sites": [["K", "4e", 0, 0.0985, 0.25], ["Mn", "4c", 0.25, 0.25, 0], ["H", "4e", 0, 0.624, 0.25], ["H", "8f", 0.1212, 0.4397, 0.4869], ["C", "4e", 0, 0.7452, 0.25], ["C", "8f", 0.1807, 0.4367, 0.3648], ["O", "8f", 0.0627, 0.1911, 0.8828], ["O", "8f", 0.1661, 0.3292, 0.254], ["O", "8f", 0.2449, 0.0409, 0.1508]], "relaxed_in": "r²SCAN+U (U = 1.7 eV on Mn)", "starting_structure": "a calculated one from the Open Quantum Materials Database"}, "ground_state": {"method": "r²SCAN+U", "program": "dft", "energy_above_hull_meV_per_atom": 114, "band_gap_eV": 3.89, "magnetic_order": "antiferromagnetic"}, "notes_on_the_results": {"on_the_method": {"known_error": "We have no test on such salts of divalent manganese, and in our tests on ten ionic halides without moments, to which it gave 4 to 6 eV, HSE06 was 1.1 to 2.6 eV narrower than the measured band gap."}}, "run_times": {"this_property": ["HSE06 single point with band energies (28 atoms, 18 k-points, bands at 6 k-points, spin-polarised): 33 s on 16 vCPUs (AMD EPYC)."]}}